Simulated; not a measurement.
{"formula": "ZnSnO3", "space_group": "R3c", "property": "point defect", "of": {"defect": "Sb on Sn's site"}, "method": {"name": "HSE06 supercell at one k-point, with the atoms held where r²SCAN left them after a search in PBEsol, and corrected for its size", "program": "VASP 6.6.1, with our DFT code for the band gap and the permittivities, and pydefect 0.10.1 for the correction", "known_error": "Twenty donors' levels were 0.13 eV from measured ones on average, but the eight deeper than 0.1 eV were 0.3 off and the worst 1.2."}, "notes": ["Charges from +1 to −1 were calculated, in a supercell of 80 atoms whose images lie 10.5 Å apart. There, at one mean-value k-point, away from Γ, VASP relaxed nine defect structures with PBEsol, and then, with r²SCAN, the best at each charge that the defect held. A relaxation stops, often at its first step in the second functional, once it is predicted to gain under 4 meV more in the first or 8 meV in the second, and that gain is counted. One that runs out of steps may have up to 50 meV left. The size correction (after Kumagai and Oba) uses a static permittivity of 13 to 22 by axis.", "Only the nearest neighbours are listed, so longer bonds may be left out.", "The remaining notes are on the crystal's structure and ground state.", "The gap of an oxide of Zn, Cd, In or tetravalent Sn in r²SCAN is often half the real one."], "caution": "Some of these results are doubtful; see the notes after them.", "structure": {"cell": {"a": 5.27, "c": 14.02}, "sites": [["Zn", "6a", 0, 0, 0], ["Sn", "6a", 0, 0, 0.2179], ["O", "18b", 0.0358, 0.3569, 0.2876]], "relaxed_in": "r²SCAN", "starting_structure": "a calculated one from the Materials Project"}, "values": {"host_band_gap_eV": 3.14, "stable_charges": [1, 0], "transition_levels": [{"charges": "+1/0", "above_valence_band_eV": 3.13, "below_conduction_band_eV": 0.01, "kind": "shallow donor"}]}, "ground_state": {"method": "r²SCAN", "program": "our DFT code", "energy_above_hull_meV_per_atom": 32, "magnetic_order": "none"}, "notes_on_the_results": {"notes": ["VASP then ran HSE06 on two of the defect's structures and on the perfect cell, with the atoms held. Those are the states that were stable in r²SCAN or might become so, and the hybrid hasn't tested any other charge. The valence-band top is the perfect cell's highest level, moved by r²SCAN's step from its k-point to the true top, and the gap of 3.1 eV is HSE06's by our DFT code. These values leave out spin–orbit coupling, which hardly changes the ground state's gap.", "As the Fermi level rises through the gap, the defect's charge goes from +1 to 0. (+1/0) is shallow: no deeper state of its electron was found, and a hydrogen-like model with a calculated band mass of 0.23 free-electron masses binds it by roughly 0.013 eV. No negative state was found to be stable in the gap.", "Counting from the valence-band top, the study from r²SCAN's energies, in the same gap, has (+1/0) shallow, about 0.013 eV from the conduction-band bottom by a hydrogen-like model.", "At a charge of +1, it has 6 O at 1.99 to 2.03 Å, where Sn had 6 O at 2.04 to 2.10 Å.", "In HSE06 some of the charge is in a band at a charge of 0, so that state is left out.", "At a charge of −1 the extra electrons spread widely from each of the search's usual starting structures that settled in PBEsol, whose conduction band lies too low. So four distorted starting structures were relaxed again at a k-point where that band lies 0.81 eV higher. The lowest structure that kept those electrons localised was relaxed in r²SCAN at the usual k-point, and kept them there too.", "These further numbers aren't settled. A state at a charge of 0 isn't counted, since some of the charge is in a band. If it is counted, then by HSE06's own states, at +1 and 0, (+1/0) lies 0.72 eV inside the conduction band. The energy of so spread an electron depends on the cell. At its one k-point, the perfect crystal's lowest empty level lies 1.11 eV above the conduction-band bottom, and the electron gains up to 0.15 eV by exchange with itself.", "A shallow level's depth isn't the hybrid's own, since the model takes its mass and permittivity from the study in r²SCAN. HSE06 often makes so wide a gap too narrow, by a few tenths of an eV or, in the widest, by over 2 eV, so levels may lie further from one edge or both than is given, and one just inside the true gap may be missed.", "The remaining notes are on the crystal's structure and ground state.", "Only estimates put some other structures of this formula higher, so one may still be lower. They rest partly on a stored DFT result in VASP's r²SCAN+rVV10, shifted by a fit to the scale of our DFT code's r²SCAN, and partly on a structure that a learned potential relaxed, and DFT didn't."]}, "run_times": {"this_property": ["Our DFT code, r²SCAN single point (10 atoms, 108 k-points): 4 s on 4 vCPUs (AMD EPYC).", "Our DFT code, HSE06 single point (10 atoms, 108 k-points): 14 s on 16 vCPUs (Intel Xeon).", "Our DFT code, r²SCAN single point with band energies (10 atoms, 196 k-points, bands at 4 k-points): 5 s on 4 vCPUs (AMD EPYC).", "Our DFT code, r²SCAN DFPT Γ-point phonons, permittivity and Born charges with their ground state (10 atoms, 5×5×5 k-mesh, further k-points of its own for the field's response): 28 s on 16 vCPUs (AMD EPYC).", "pydefect, finite-size charge corrections, 14 runs: 2 to 3 s each on 4 vCPUs, summing to 30 s.", "Its runs, timed or not, include those on the perfect crystal, and the semilocal search for the defect's structures."]}}